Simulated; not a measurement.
{"formula": "LaRh2Sn4", "space_group": "Pnma", "property": "plasma frequency and Fermi velocity", "method": {"name": "r²SCAN", "program": "The DFT code and BoltzTraP2 26.3.1", "known_error": "In our tests on 28 metals, its plasma frequencies missed the measured ones by 13% in the median and were mostly too high, most of all in the magnets Fe and FeSn, at 1.7 and 2.6 times the measured."}, "notes": ["BoltzTraP2 interpolated the bands from 1104 irreducible k-points. The sums over the Fermi surface are at 300 K, without spin–orbit coupling. The plasma frequency is Drude's, unscreened. All electrons are taken to have one mean free path λ, which isn't calculated. Correlations that make electrons heavier are left out."], "structure": {"cell": {"a": 18.62, "b": 4.544, "c": 7.204}, "sites": [["La", "4c", 0.1413, 0.25, 0.0002], ["Rh", "4c", 0.2122, 0.25, 0.5149], ["Rh", "4c", 0.4663, 0.25, 0.7525], ["Sn", "4c", 0.0673, 0.25, 0.478], ["Sn", "4c", 0.3039, 0.25, 0.2199], ["Sn", "4c", 0.3183, 0.25, 0.804], ["Sn", "4c", 0.4691, 0.25, 0.3648]], "relaxed_in": "r²SCAN", "starting_structure": "a calculated one from the Materials Project"}, "values": {"plasma_frequency_eV": 2.74, "rms_fermi_velocity_1e5_m_per_s": 4.41, "resistivity_times_mean_free_path_1e-16_ohm_m2": 31.5, "lowest_plasma_frequency_eV": 1.49, "highest_plasma_frequency_eV": 4.0, "resistivity_times_mean_free_path_along_best_axis_1e-16_ohm_m2": 15.9, "resistivity_times_mean_free_path_along_worst_axis_1e-16_ohm_m2": 81.1}, "ground_state": {"method": "r²SCAN", "program": "dft", "energy_above_hull_meV_per_atom": 0, "magnetic_order": "none"}, "notes_on_the_results": {"notes": ["The plasma frequency is 4.00 eV along b, 2.06 along c and 1.49 along a, with a root mean square of 2.74. On their own k-mesh, these sums have 0.32 states per eV and atom at the Fermi level.", "The resistivity times λ is 15.9 × 10⁻¹⁶ Ω m² along b, 50.5 along c and 81.1 along a, with a harmonic mean of 31.5."]}, "run_times": {"this_property": ["r²SCAN single point with band energies, 10 runs (28 atoms, 84 k-points): from 34 s (bands at 33 k-points) to 3.9 min (bands at 552 k-points) on 16 vCPUs (AMD EPYC), summing to 22 min.", "BoltzTraP2, band interpolation and Boltzmann transport, 5 runs (28 atoms): from 3 s (11 bands, 33 irreducible k-points) to 10 s (11 bands, 1,104 irreducible k-points) on 4 vCPUs (AMD EPYC), summing to 24 s.", "Together these used 5.9 vCPU-hours."]}}